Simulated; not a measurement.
{"formula": "TiMnFeGa", "space_group": "F-43m", "property": "Bader charges", "method": {"name": "r²SCAN, with Bader's analysis of the density", "program": "our DFT code", "known_error": "In our tests on over 100 crystals, our DFT code's and VASP's mean charges of an element differed by 0.01 e in the median, and by about 0.3 e at most, in perchlorates, where our DFT code's match a calculation with all the electrons."}, "notes": ["A Bader charge is not an oxidation state: in a salt it's usually smaller, and in an alloy it also counts how the atoms share the space.", "Our own script averages the atoms' charges, and gives any maximum of the density on a bond between two like atoms of a non-metal or metalloid to those atoms.", "Electrons between the atoms, as in an electride, count as an atom's unless the density has a maximum there.", "The remaining notes are on the crystal's structure and ground state.", "r²SCAN puts the magnetic metals Cr, Fe and Co too low in energy beside many of their compounds, so one that has been made can seem unstable, most of all where that element is among its competing phases.", "r²SCAN can give a metal moments that are too large, or that the real one lacks, and can choose the wrong order."], "values": {"mean_charges_e": {"Ti": 1.09, "Mn": -0.09, "Fe": -0.51, "Ga": -0.49}, "mean_basin_volumes_Å3": {"Ti": 10.6, "Mn": 13.8, "Fe": 14.7, "Ga": 15.6}}, "structure": {"cell": {"a": 6.027}, "sites": [["Ti", "4a", 0, 0, 0], ["Mn", "4c", 0.25, 0.25, 0.25], ["Fe", "4d", 0.75, 0.75, 0.75], ["Ga", "4b", 0.5, 0.5, 0.5]], "relaxed_in": "r²SCAN", "starting_structure": "a calculated one from the Open Quantum Materials Database"}, "ground_state": {"method": "r²SCAN", "program": "our DFT code", "energy_above_hull_meV_per_atom": 37, "magnetic_order": "ferrimagnetic"}, "run_times": {"this_property": ["Our DFT code, r²SCAN single point with Bader charges (4 atoms, 16×16×16 k-mesh, spin-polarised): 72 s on 4 vCPUs (AMD EPYC)."]}}